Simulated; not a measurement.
{"formula": "PdSi3P4", "space_group": "I-42m", "property": "piezoelectric response", "method": {"name": "r²SCAN, from the Berry phases and stresses of strained cells, the Born charges and the vibrations at Γ, at 0 K", "program": "dft", "known_error": "In our tests of r²SCAN on three crystals like wurtzite, d₃₃ was 2 to 20% from the measured one, and a soft crystal's coefficients, or those whose electrons' and atoms' parts largely cancel, can be much further off."}, "notes": ["The coefficients are the independent ones of one domain, in Voigt's notation, with x along a and y in the plane of a and b. e is for a held strain, and d for a free crystal. Both change sign in the inverted crystal."], "caution": "The crystal's structure or ground state is in some doubt; see the notes after the results.", "structure": {"cell": {"a": 5.265, "c": 10.539}, "sites": [["Pd", "2a", 0, 0, 0], ["Si", "2b", 0, 0, 0.5], ["Si", "4d", 0, 0.5, 0.25], ["P", "8i", 0.2454, 0.2454, 0.3759]], "relaxed_in": "r²SCAN", "starting_structure": "a calculated one from the Alexandria database"}, "values": {"largest_longitudinal_e_C_per_m2": 0.84, "largest_longitudinal_d_pC_per_N": 5.9, "largest_shear_d_pC_per_N": 11.3, "size_of_hydrostatic_d_pC_per_N": 0.0, "largest_longitudinal_g_mV_m_per_N": 31.6, "largest_thickness_coupling_k2_percent": 1.9, "largest_shear_thickness_coupling_k2_percent": 4.2, "largest_clamped_film_e31f_C_per_m2": 0.8, "largest_harvesting_figure_GPa": 3.5, "e_C_per_m2": {"e14": 0.69, "e36": 0.8}, "d_pC_per_N": {"d14": 9.6, "d36": 11.3}, "elastic_constants_GPa": {"C11": 162, "C12": 81.7, "C13": 84.2, "C33": 170, "C44": 72.6, "C66": 71.4}}, "ground_state": {"method": "r²SCAN", "program": "dft", "energy_above_hull_meV_per_atom": 39, "magnetic_order": "none"}, "notes_on_the_results": {"notes": ["The longitudinal e is largest in size along (x, y, z) = (0.58, 0.58, 0.58), at +0.84 C/m². Of that, +0.97 comes from the electrons with the atoms held, and −0.13 from the atoms' shifts, to which the vibration at 493 cm⁻¹ (53% Si and 46% P, by kinetic energy) gives −0.28.", "A plate's most nearly longitudinal thickness vibration has a coupling k² of up to 1.9%, with the plate's normal along (x, y, z) = (0.58, 0.58, 0.57). Along it, the static permittivity with the cell held is 20.0, and the stiffness against stretching is 207 GPa. A shear thickness vibration's k² is up to 4.2%, with the normal along (x, y, z) = (0.71, 0.00, 0.70). Its motion is along (x, y, z) = (0.00, 1.00, 0.00), with an e of 0.75 C/m² in size and a stiffness at zero field of 72.0 GPa. The static permittivity along that normal is 20.2.", "In a film that its substrate holds in the plane, the transverse coefficient e₃₁,f, which is the charge on its faces for a stretch in the plane, is up to 0.80 C/m² in size, with the film's normal along c. With that normal, e₃₁,f is −0.80 C/m² for a stretch along (x, y, z) = (0.71, −0.71, 0.00), against +0.80 for one across that. Of the −0.80, −0.93 comes from the electrons with the atoms held, and +0.13 from the atoms' shifts, to which the vibration at 500 cm⁻¹ (54% P and 46% Si, by kinetic energy) gives +0.47. The harvesting figure e₃₁,f²/ε is up to 3.5 GPa, with the normal along c, where the film's relative permittivity is 20.6.", "In size, the largest longitudinal d is 5.9 pC/N, along (x, y, z) = (0.58, 0.58, 0.58). The largest voltage coefficient g of a plate with electrodes on its faces, which is d over the free crystal's permittivity, both along its normal, is 31.6 mV m/N, along (x, y, z) = (0.58, 0.58, 0.57). The largest shear coefficient of any cut is 11.3 pC/N in size, with the field along c, and the shear in the plane normal to the field. The crystal isn't polar, so an equal pressure on all sides gives no polarisation.", "The remaining notes are on the crystal's structure and ground state.", "In r²SCAN, a gap as narrow as this crystal's is often half the real one, or less."]}, "run_times": {"this_property": ["r²SCAN DFPT Γ-point phonons, permittivity and Born charges with their ground state (8 atoms, 147 k-points, further k-points of its own for the field's response): 41 s on 16 vCPUs (Intel Xeon).", "r²SCAN single point with Berry-phase polarisation, 3 runs (8 atoms, 9×9×9 k-mesh): 13 to 26 s each on 4 vCPUs, summing to 53 s.", "r²SCAN single point with Berry-phase polarisation, 2 runs (8 atoms, 9×9×9 k-mesh): 11 to 15 s each on 16 vCPUs.", "Together these used 21 vCPU-minutes."]}}